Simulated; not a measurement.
{"formula": "Zr2Ni9Al", "space_group": "P4/mmm", "property": "relaxed structure and formation energy", "method": {"name": "r²SCAN", "program": "dft", "known_error": "On magnetic metals in our tests, it missed measured formation enthalpies by 0.08 eV per atom and volumes by 2% on average. Its competing phases and elements may have used any of our builds. Put on one zero, their energies agreed within 0.13 meV per atom in nine of ten, but about one magnetic run in fifty ended in another state."}, "notes": ["A learned potential took the relaxation's first steps, and DFT finished it. No distortion of lower symmetry was looked for, except any that an order of spins or orbitals brings, so the crystal may be unstable against one.", "The hull is built from a list of measured and predicted phases of these elements, in the same method. Most of those were relaxed by a learned potential and then loosely by DFT, which in a few left the potential's cell as it was.", "In our tests the cohesive energies of 22 transition metals missed by 0.4 eV per atom on average, and a compound carries its elements' errors in proportion.", "The states at the Fermi level are averaged over about 0.1 eV.", "A label such as Ni1 counts that element's sites, in the structure's order.", "The formation energy is relative to ω-Zr (lower in r²SCAN than its usual form), ferromagnetic fcc Ni and fcc Al.", "Our list of phases has no other structure of this formula, so none was compared."], "caution": "Some of these results are doubtful; see the notes after them.", "values": {"formation_energy_eV_per_atom": -0.419, "energy_above_hull_meV_per_atom": 17, "cohesive_energy_eV_per_atom": 5.16, "band_gap_eV": 0.0, "states_at_fermi_level_per_eV_per_atom": 0.38, "unenhanced_sommerfeld_coefficient_mJ_per_K2_per_mol_of_atoms": 0.89, "density_g_per_cm3": 8.38, "volume_Å3_per_atom": 12.18, "magnetic_order": "ferromagnetic", "kind_of_order_is_decided_in_this_method": false, "net_moment_μB_per_formula_unit": 0.45, "dimensions_of_bonding": 3, "is_polar": false, "nearest_neighbours_Å": {"Ni–Al": 2.47, "Ni–Ni": 2.47, "Zr–Ni": 2.6}, "neighbours": {"Zr": "12 Ni (4 at 2.60, 4 at 2.61 and 4 at 2.64 Å) [cuboctahedron]", "Ni1": "8 Ni at 2.47 Å and 4 Al at 2.60 Å [cuboctahedron]", "Ni2": "8 Ni (4 at 2.60 and 4 at 2.62 Å) and 4 Zr at 2.64 Å [cuboctahedron]", "Ni3": "4 Zr at 2.60 Å and 8 Ni (4 at 2.62 and 4 at 2.63 Å) [cuboctahedron]", "Ni4": "8 Ni (2 at 2.47, 4 at 2.60 and 2 at 2.63 Å), 2 Al at 2.47 Å and 2 Zr at 2.61 Å [cuboctahedron]", "Al": "12 Ni (8 at 2.47 and 4 at 2.60 Å) [cuboctahedron]"}, "shortest_distances_of_other_pairs_Å": {"Zr–Al": 3.52, "Zr–Zr": 3.68, "Al–Al": 3.68}, "lowest_mixture_of_other_formulas": [{"formula": "ZrNi3", "space_group": "P6_3/mmc", "share_of_atoms": 0.667, "formation_energy_eV_per_atom": -0.441, "structure_is_from": "the Materials Project"}, {"formula": "Ni3Al", "space_group": "Pm-3m", "share_of_atoms": 0.333, "formation_energy_eV_per_atom": -0.424, "structure_is_from": "the Materials Project"}], "energy_above_that_mixture_meV_per_atom": 17}, "structure": {"cell": {"a": 3.676, "c": 10.817}, "sites": [["Zr", "2g", 0, 0, 0.3251], ["Ni", "1c", 0.5, 0.5, 0], ["Ni", "2e", 0, 0.5, 0.5], ["Ni", "2h", 0.5, 0.5, 0.3271], ["Ni", "4i", 0, 0.5, 0.1532], ["Al", "1a", 0, 0, 0]], "relaxed_in": "r²SCAN", "before_relaxation": {"source": "a calculated one from the Alexandria database", "space_group": "P4/mmm", "cell": {"a": 3.713, "c": 10.967}, "sites": [["Zr", "2g", 0, 0, 0.3254], ["Ni", "1c", 0.5, 0.5, 0], ["Ni", "2e", 0, 0.5, 0.5], ["Ni", "2h", 0.5, 0.5, 0.3276], ["Ni", "4i", 0, 0.5, 0.1539], ["Al", "1a", 0, 0, 0]]}}, "notes_on_the_results": {"notes": ["The relaxed crystal is itself among the listed phases, one from Alexandria.", "The magnetic order is undecided, since the lowest states are too close to rank with confidence. DFT often gives a metal weak moments that the real one lacks, so this one's may not be real."]}, "run_times": {"relaxation_and_ground_state": ["The learned potential PET-OMat, first guess at the structure, which DFT may not use (12 atoms): 7 s on 4 vCPUs (Intel Xeon).", "r²SCAN single point, 4 runs (12 atoms): from 11 s (256 k-points, light settings) to 21 s (256 k-points, spin-polarised, light settings) on 4 vCPUs (AMD EPYC), summing to 65 s.", "r²SCAN single point, 9 runs (spin-polarised): from 13 s (12 atoms, 588 k-points) to 45 s (24 atoms, 392 k-points) on 16 vCPUs (AMD EPYC), summing to 3.9 min.", "r²SCAN relaxation (12 atoms, 256 k-points, spin-polarised, 5 steps): 14 s on 16 vCPUs (AMD EPYC).", "r²SCAN single point with band energies (12 atoms, 784 k-points, bands at 156 k-points, spin-polarised): 25 s on 16 vCPUs (AMD EPYC).", "Together these used 78 vCPU-minutes."]}}